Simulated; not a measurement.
{"formula": "SrAuIn", "space_group": "P-6m2", "property": "Bader charges", "method": {"name": "r²SCAN, with Bader's analysis of the density", "program": "our DFT code", "known_error": "In our tests on over 100 crystals, our DFT code's and VASP's mean charges of an element differed by 0.01 e in the median, and by about 0.3 e at most, in perchlorates, where our DFT code's match a calculation with all the electrons."}, "notes": ["A Bader charge is not an oxidation state: in a salt it's usually smaller, and in an alloy it also counts how the atoms share the space.", "Our own script averages the atoms' charges, and gives any maximum of the density on a bond between two like atoms of a non-metal or metalloid to those atoms.", "Electrons between the atoms, as in an electride, count as an atom's unless the density has a maximum there.", "The values leave out spin–orbit coupling."], "caution": "The crystal's structure or ground state is in some doubt; see the notes after the results.", "structure": {"cell": {"a": 4.831, "c": 4.105}, "sites": [["Sr", "1a", 0, 0, 0], ["Au", "1d", "1/3", "2/3", 0.5], ["In", "1f", "2/3", "1/3", 0.5]], "relaxed_in": "r²SCAN", "starting_structure": "a calculated one from the Alexandria database"}, "values": {"mean_charges_e": {"Sr": 1.41, "Au": -1.21, "In": -0.2}, "mean_basin_volumes_Å3": {"Sr": 19.9, "Au": 33.6, "In": 29.5}}, "ground_state": {"method": "r²SCAN", "program": "our DFT code", "energy_above_hull_meV_per_atom": 34, "magnetic_order": "none"}, "notes_on_the_results": {"notes": ["The remaining notes are on the crystal's structure and ground state.", "The crystal lies 34 meV per atom above another structure of this formula, one from the Materials Project in space group Pnma."]}, "run_times": {"this_property": ["Our DFT code, r²SCAN single point with Bader charges (3 atoms, 3,136 k-points): 26 s on 4 vCPUs (Intel Xeon)."]}}